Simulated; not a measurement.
{"formula": "NiRhZnIn", "space_group": "Pmmm", "property": "plasma frequency and Fermi velocity", "method": {"name": "r²SCAN", "program": "Our DFT code and BoltzTraP2 26.3.1", "known_error": "In our tests on 28 metals, its plasma frequencies missed the measured ones by 13% in the median and were mostly too high, most of all in the magnets Fe and FeSn, at 1.7 and 2.6 times the measured."}, "notes": ["BoltzTraP2 interpolated the bands from 1432 irreducible k-points. The sums over the Fermi surface are at 300 K, without spin–orbit coupling. The plasma frequency is Drude's, unscreened. All electrons are taken to have one mean free path λ, which isn't calculated. Correlations that make electrons heavier are left out."], "values": {"plasma_frequency_eV": 4.66, "rms_fermi_velocity_1e5_m_per_s": 7.07, "resistivity_times_mean_free_path_1e-16_ohm_m2": 16.9, "lowest_plasma_frequency_eV": 4.02, "highest_plasma_frequency_eV": 5.67, "resistivity_times_mean_free_path_along_best_axis_1e-16_ohm_m2": 11.3, "resistivity_times_mean_free_path_along_worst_axis_1e-16_ohm_m2": 22.4}, "structure": {"cell": {"a": 3.377, "b": 4.053, "c": 4.163}, "sites": [["Ni", "1a", 0, 0, 0], ["Rh", "1g", 0, 0.5, 0.5], ["Zn", "1d", 0.5, 0, 0.5], ["In", "1f", 0.5, 0.5, 0]], "relaxed_in": "r²SCAN", "starting_structure": "a calculated one from the Alexandria database"}, "ground_state": {"method": "r²SCAN", "program": "our DFT code", "energy_above_hull_meV_per_atom": 65, "magnetic_order": "none"}, "repeats": [{"of": "a sum over the Fermi surface", "report": ["Fermi surface at 300 K, on the structure that our DFT code relaxed, by BoltzTraP2 on VASP's bands in r²SCAN without spin–orbit coupling.", "The plasma frequency is 5.67 eV along a, 4.09 along b and 4.03 along c, with a root mean square of 4.66. The root-mean-square velocity is 7.05 × 10⁵ m/s. On its own k-mesh and at 300 K, this sum has 0.24 states per eV and atom at the Fermi level.", "With one mean free path for all electrons, the resistivity times that path is 11.1 × 10⁻¹⁶ Ω m² along a, 22.1 along b and 22.5 along c, with a harmonic mean of 16.7.", "Each run chooses its own uniform k-mesh, which here has 26,136 points, so part of any difference from another run may be the mesh's."], "run_times": {"this_calculation": ["BoltzTraP2, band interpolation and Boltzmann transport, 3 runs (4 atoms, 4 bands): from 8 s (576 irreducible k-points) to 15 s (1,432 irreducible k-points) on 4 vCPUs (Intel Xeon), summing to 33 s.", "BoltzTraP2, band interpolation and Boltzmann transport (4 atoms, 4 bands, 3,710 irreducible k-points): 2.2 min on 32 vCPUs (AMD EPYC)."]}}], "notes_on_the_results": {"notes": ["The plasma frequency is 5.67 eV along a, 4.09 along b and 4.02 along c, with a root mean square of 4.66. On their own k-mesh, these sums have 0.24 states per eV and atom at the Fermi level.", "The resistivity times λ is 11.3 × 10⁻¹⁶ Ω m² along a, 22.4 along c and 22.4 along b, with a harmonic mean of 16.9."]}, "run_times": {"this_property": ["Our DFT code, r²SCAN single point with band energies, 4 runs (4 atoms, 784 k-points): from 11 s (bands at 225 k-points) to 15 s (bands at 320 k-points) on 4 vCPUs (AMD EPYC), summing to 53 s.", "Our DFT code, r²SCAN single point with band energies (4 atoms, 784 k-points, bands at 1,432 k-points): 9 s on 16 vCPUs (AMD EPYC).", "BoltzTraP2, band interpolation and Boltzmann transport, 3 runs (4 atoms, 4 bands): from 10 s (576 irreducible k-points) to 13 s (1,432 irreducible k-points) on 4 vCPUs (Intel Xeon), summing to 34 s.", "Together these used 8.2 vCPU-minutes."]}}